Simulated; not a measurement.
{"formula": "AlTiN2", "space_group": "P4/mmm", "property": "electric field gradients and quadrupole couplings", "method": {"name": "r²SCAN", "program": "dft", "known_error": "In our tests on 74 crystals, 83 quadrupole couplings of various elements lay typically 10% from the measured ones, and within 25% four times in five, though small ones can be far off."}, "notes": ["The gradients are for atoms at rest. Vzz is the tensor's principal value of largest size. A coupling is the size of eQVzz/h, for the isotope's tabulated quadrupole moment Q (Stone, IAEA, INDC(NDS)-0833, 2021). A site's number counts its element's sites in the structure's order."], "caution": "Some of these results are doubtful; see the notes after them.", "structure": {"cell": {"a": 2.927, "c": 4.204}, "sites": [["Al", "1a", 0, 0, 0], ["Ti", "1d", 0.5, 0.5, 0.5], ["N", "1b", 0, 0, 0.5], ["N", "1c", 0.5, 0.5, 0]], "relaxed_in": "r²SCAN", "starting_structure": "an ordered model of a disordered alloy, made by putting other elements into a structure from the Materials Project or the Crystallography Open Database and relaxing it with the learned potential PET-OMat"}, "values": {"sites": {"Al": {"Vzz_1e21_V_per_m2": 0.5, "asymmetry": 0.0, "Vzz_axis": "along c (towards a neighbouring N)", "isotope": "27Al", "quadrupole_coupling_size_MHz": 1.78, "highest_NQR_line_MHz": 0.533}, "Ti": {"Vzz_1e21_V_per_m2": 2.14, "asymmetry": 0.0, "isotope": "49Ti", "quadrupole_coupling_size_MHz": 12.8, "highest_NQR_line_MHz": 2.73}, "N1": {"Vzz_1e21_V_per_m2": 2.68, "asymmetry": 0.0, "isotope": "14N", "quadrupole_coupling_size_MHz": 1.33, "highest_NQR_line_MHz": 0.995}, "N2": {"Vzz_1e21_V_per_m2": -2.29, "asymmetry": 0.0, "isotope": "14N", "quadrupole_coupling_size_MHz": 1.13, "highest_NQR_line_MHz": 0.851}}}, "ground_state": {"method": "r²SCAN", "program": "dft", "energy_above_hull_meV_per_atom": 267, "magnetic_order": "none"}, "notes_on_the_results": {"notes": ["By Löwdin's projections, Al's p orbital along the axis of Vzz holds 0.51 electrons, and the two across it 0.49 each on average. These counts move charge from anions to cations, so they compare only between sites with like neighbours, and to about 0.03 electron. In our tests an imbalance of under 0.2 electron followed the gradient poorly.", "At Ti, N1 and N2, a coarser mesh of k-points may change the gradient by up to a quarter, or by 0.04 × 10²¹ V/m² where it is small.", "The remaining notes are on the crystal's structure and ground state.", "Another structure of this formula, one from the Materials Project in space group R-3m, lies 50 meV per atom below the crystal."]}, "run_times": {"this_property": ["r²SCAN single point with electric field gradients (4 atoms, 27,436 k-points): 6 s on 16 vCPUs (AMD EPYC).", "r²SCAN single point with electric field gradients (4 atoms, 10,400 k-points): 9 s on 4 vCPUs (AMD EPYC).", "r²SCAN single point (4 atoms, 5,632 k-points): 9 s on 4 vCPUs (AMD EPYC).", "Together these used 2.8 vCPU-minutes."]}}